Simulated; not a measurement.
{"material": "amorphous SiO₂/largely crystalline HfO₂ with an oxide layer of 75% Ba and 25% Po", "family": "dipole layers between amorphous silica and largely crystalline hafnia", "design": {"dopant": "Ba", "codopant": "Po", "share": 25}, "added_cations_1e14_per_cm2": {"Ba": 5.44, "Po": 1.81}, "method": "Learned potentials made this structure. NEP89 quenched the two films, and PET-MAD relaxed them, and then, with every mass set to 25 u, melted the middle of the stack at 5000 K, held it at 3200 K for 4.5 ps, cooled it to 1400 K in 9 ps and then to 100 K, and relaxed it. r²SCAN at 500 eV (PAW, Γ point, dipole correction) then relaxed it for up to 12 steps, towards 0.12 eV/Å. Atoms tagged 0 stayed where the potentials put them, and those tagged 2 moved as one body. The undoped stacks' and crystalline oxides' values were calculated beforehand in the DFT code, with the same PAW files. A threshold shift is the vacuum step of a blank, which is the same stack with a layer of HfO₂, less this stack's.", "check_against_measurements": "This method missed its check: for six elements, differences between mean shifts were 0.32 V off, where 0.25 was allowed and predicting no change gives 0.44. That supports a large change's direction, and not its size. The other quantities are unchecked. No measured shift was compared for Ba. No measured shift was compared for Po.", "limits": "There is no silicon channel, gate metal or fixed charge, and the layer was put at the interface by hand. The potentials have no explicit long-range electrostatics. PET-MAD's energies favour large dipoles more than r²SCAN's do, so it probably exaggerates differences between layers. The slab's free faces can set its gap. The melt's height is fixed by an assumed volume for each oxide, which the added thickness mostly repeats.", "note": "This is one small glass. Its step scatters from glass to glass by 0.6 to 1.2 V, depending on the layer, so only the mean of many is a prediction. A state's shares are as the DFT code divides it among the atoms, and another division would give other shares.", "zero_of_the_shifts": "The blank only adds HfO₂ to HfO₂, which should shift nothing, yet its vacuum step lies 0.26 ± 0.05 V from that of the stack with no layer, for an unknown cause. So the zero of these shifts is unsure by about that much, and those from the blank were mostly more negative than the measured ones.", "threshold_shift_of_all_cells_V": {"mean": -1.208, "standard_error": 0.083, "cells": 128, "mean_from_the_stack_with_no_layer": -0.944}, "r2SCAN": {"vacuum_step_hafnia_less_silica_eV": -0.037, "slab_gap_eV": 2.301, "highest_filled_state_shares": {"O": 0.95, "Si": 0.01, "Hf": 0.01, "Ba": 0.03, "Po": 0.0}, "lowest_empty_state_shares": {"O": 0.45, "Si": 0.03, "Hf": 0.01, "Ba": 0.03, "Po": 0.48}, "threshold_shift_V": -1.793, "largest_force_left_eV_per_angstrom": 0.166, "dopants": {"Ba": {"effective_coordination_number": 5.52, "oxygen_bond_angstrom": 2.674, "share_of_its_oxygens_on_Si": 0.26, "share_of_its_oxygens_on_Hf": 0.78}, "Po": {"effective_coordination_number": 3.23, "oxygen_bond_angstrom": 2.056, "share_of_its_oxygens_on_Si": 0.5, "share_of_its_oxygens_on_Hf": 0.33}}, "Si_O_Si_bridges": 44, "oxygens_on_one_Si": 8, "O_O_bonds": 0}, "structure_from_the_learned_potentials": {"cell_angstrom": [10.5, 10.5, 30.0], "elements": "O O Si O O Si O O O O Si Si O Si O O Si Si Si O Si O O O Si Si O O O O Si Si O O O O Si O O O O O Si O Si Si O Si O O O O Si O O O O O O O O Si O Si Si Si O O Si O O O O O Hf O O O O O O Hf Hf Hf Hf O Hf Hf O O O O O O O Hf O Hf O O O O O O Hf O Hf Hf O O Hf O Hf O O O O O Hf Hf Hf O O Hf O O O Hf O O O Hf Hf O O Hf O O O O Hf Hf O O O Ba O Po Ba O O O O O Ba O Ba Po O Ba Ba O", "tags": "100111001101111001110010100101000110100000010100001100010110011111110101211221212111122111112222212112211222112221221111111122221112212212112222111111111111111111", "positions_angstrom": [[8.893, 3.991, 12.246], [4.109, 6.675, 7.558], [1.584, 4.051, 8.081], [9.808, 6.622, 11.947], [7.62, 5.774, 10.85], [1.426, 2.76, 10.553], [2.352, 7.379, 5.804], [8.678, 5.124, 7.698], [4.331, 1.736, 10.411], [8.616, 3.356, 9.739], [1.629, 8.667, 6.525], [8.532, 5.606, 12.184], [0.905, 8.842, 16.184], [2.202, 8.445, 9.701], [10.461, 6.465, 15.479], [1.655, 8.47, 8.151], [7.398, 9.168, 8.614], [1.114, 7.535, 15.153], [8.182, 10.175, 11.548], [1.938, 1.536, 9.624], [3.836, 0.393, 6.383], [2.869, 3.189, 7.613], [2.627, 7.091, 15.367], [0.127, 3.354, 7.917], [2.869, 4.118, 12.86], [7.943, 5.652, 6.334], [7.91, 9.407, 5.514], [0.995, 8.359, 10.792], [6.96, 10.434, 7.694], [3.107, 7.154, 10.101], [5.672, 6.67, 7.977], [6.789, 10.482, 6.073], [5.194, 10.15, 5.832], [3.106, 9.791, 10.006], [2.713, 5.652, 12.327], [5.534, 3.272, 6.739], [0.06, 8.052, 12.074], [0.074, 8.82, 6.037], [6.182, 8.06, 8.673], [6.534, 6.389, 6.646], [7.602, 4.289, 5.461], [2.514, 9.981, 6.131], [3.943, 3.288, 6.383], [5.101, 5.981, 11.359], [9.007, 8.393, 6.24], [3.69, 6.752, 11.58], [3.984, 0.674, 7.988], [2.973, 6.073, 6.552], [8.116, 2.613, 7.364], [3.692, 1.853, 5.629], [10.489, 2.252, 11.02], [1.644, 4.142, 9.719], [9.042, 3.619, 8.212], [3.614, 4.779, 5.729], [7.008, 1.477, 5.428], [6.15, 3.52, 10.896], [8.846, 6.849, 5.687], [2.143, 2.973, 11.967], [9.547, 9.378, 12.002], [8.65, 8.45, 7.838], [5.913, 5.393, 8.945], [3.375, 0.816, 9.468], [8.261, 1.314, 11.614], [8.983, 2.746, 11.192], [5.06, 2.545, 11.649], [6.18, 5.128, 10.514], [0.78, 8.184, 13.546], [5.314, 1.306, 12.687], [7.038, 2.917, 6.198], [7.753, 9.676, 10.089], [1.665, 5.462, 7.303], [4.407, 3.661, 12.646], [0.496, 6.068, 24.565], [4.162, 1.305, 18.707], [8.38, 4.144, 20.275], [8.136, 7.809, 22.556], [5.416, 0.814, 22.751], [1.632, 5.975, 20.334], [8.181, 2.557, 24.511], [3.643, 9.604, 20.813], [0.491, 2.568, 24.57], [1.332, 2.382, 15.407], [2.648, 7.796, 20.326], [7.286, 8.804, 17.437], [5.391, 6.345, 19.204], [0.489, 9.57, 24.572], [6.888, 4.308, 24.138], [8.398, 7.875, 20.32], [9.432, 9.539, 20.976], [1.441, 3.498, 17.087], [6.174, 6.974, 17.422], [6.531, 7.405, 20.303], [8.136, 4.306, 22.553], [8.18, 9.554, 24.517], [5.415, 4.313, 22.748], [1.638, 7.819, 24.142], [0.166, 0.816, 22.754], [3.039, 0.983, 20.314], [2.886, 7.825, 22.556], [9.346, 2.495, 20.972], [4.942, 9.589, 14.449], [8.136, 0.805, 22.558], [5.415, 7.817, 22.75], [4.193, 2.692, 20.918], [0.538, 2.342, 18.545], [0.164, 7.818, 22.756], [4.3, 2.564, 23.037], [6.887, 7.809, 24.141], [2.585, 0.837, 14.567], [1.501, 0.488, 19.178], [1.636, 0.818, 24.146], [8.185, 6.053, 24.511], [9.552, 2.563, 23.04], [1.708, 2.874, 20.058], [5.739, 2.562, 24.565], [2.932, 9.57, 24.516], [1.136, 8.409, 19.128], [7.455, 9.648, 19.364], [5.347, 2.941, 18.915], [0.199, 9.78, 17.942], [8.317, 0.702, 20.347], [7.084, 2.134, 19.595], [6.13, 10.259, 16.978], [2.863, 4.465, 20.509], [2.887, 4.316, 22.552], [2.937, 6.068, 24.506], [2.934, 2.572, 24.514], [9.554, 6.062, 23.039], [8.941, 9.812, 16.859], [3.75, 7.51, 18.718], [9.172, 5.965, 20.792], [9.55, 9.565, 23.043], [6.885, 0.808, 24.143], [0.834, 0.965, 16.843], [5.743, 6.062, 24.562], [4.304, 6.065, 23.034], [7.435, 8.228, 15.258], [0.166, 4.313, 22.754], [4.137, 6.137, 20.959], [9.532, 0.93, 18.766], [1.641, 4.316, 24.14], [4.299, 9.566, 23.041], [5.738, 9.562, 24.569], [2.886, 0.822, 22.559], [2.398, 3.893, 14.373], [9.778, 10.25, 14.572], [7.7, 6.059, 13.478], [6.287, 8.079, 13.634], [3.7, 9.666, 17.006], [9.501, 3.819, 18.599], [4.002, 4.574, 18.827], [3.981, 8.07, 12.455], [5.838, 3.358, 17.07], [6.571, 4.663, 19.591], [3.81, 5.054, 16.259], [7.151, 9.729, 12.719], [8.141, 5.662, 15.983], [3.711, 10.441, 13.092], [10.043, 2.31, 14.815], [0.45, 6.058, 18.107], [7.745, 1.705, 16.816], [8.887, 7.581, 18.384]]}, "structure_after_r2SCAN": {"cell_angstrom": [10.5, 10.5, 30.0], "elements": "O O Si O O Si O O O O Si Si O Si O O Si Si Si O Si O O O Si Si O O O O Si Si O O O O Si O O O O O Si O Si Si O Si O O O O Si O O O O O O O O Si O Si Si Si O O Si O O O O O Hf O O O O O O Hf Hf Hf Hf O Hf Hf O O O O O O O Hf O Hf O O O O O O Hf O Hf Hf O O Hf O Hf O O O O O Hf Hf Hf O O Hf O O O Hf O O O Hf Hf O O Hf O O O O Hf Hf O O O Ba O Po Ba O O O O O Ba O Ba Po O Ba Ba O", "tags": "100111001101111001110010100101000110100000010100001100010110011111110101211221212111122111112222212112211222112221221111111122221112212212112222111111111111111111", "positions_angstrom": [[8.923, 4.008, 12.238], [4.109, 6.675, 7.558], [1.584, 4.051, 8.081], [9.901, 6.633, 12.003], [7.725, 5.823, 10.83], [1.422, 2.869, 10.616], [2.352, 7.379, 5.804], [8.678, 5.124, 7.698], [4.518, 1.653, 10.397], [8.643, 3.344, 9.736], [1.629, 8.667, 6.525], [8.594, 5.651, 12.2], [1.219, 9.104, 16.019], [2.211, 8.482, 9.7], [10.822, 6.671, 15.422], [1.655, 8.47, 8.151], [7.398, 9.168, 8.614], [1.421, 7.779, 15.043], [8.182, 10.146, 11.536], [2.077, 1.671, 9.747], [3.836, 0.393, 6.383], [2.869, 3.189, 7.613], [2.945, 7.334, 15.214], [0.127, 3.354, 7.917], [2.945, 4.307, 12.794], [7.943, 5.652, 6.334], [7.91, 9.407, 5.514], [0.956, 8.386, 10.719], [6.96, 10.434, 7.694], [3.201, 7.27, 10.114], [5.672, 6.67, 7.977], [6.789, 10.482, 6.073], [5.194, 10.15, 5.832], [3.073, 9.846, 10.003], [2.837, 5.848, 12.31], [5.534, 3.272, 6.739], [0.113, 8.089, 12.071], [0.074, 8.82, 6.037], [6.182, 8.06, 8.673], [6.534, 6.389, 6.646], [7.602, 4.289, 5.461], [2.514, 9.981, 6.131], [3.943, 3.288, 6.383], [5.224, 6.075, 11.352], [9.007, 8.393, 6.24], [3.852, 6.92, 11.586], [3.984, 0.674, 7.988], [2.973, 6.073, 6.552], [8.116, 2.613, 7.364], [3.692, 1.853, 5.629], [10.498, 2.23, 10.977], [1.627, 4.208, 9.707], [9.042, 3.619, 8.212], [3.614, 4.779, 5.729], [7.008, 1.477, 5.428], [6.292, 3.58, 10.856], [8.846, 6.849, 5.687], [1.942, 3.252, 12.077], [9.525, 9.365, 12.061], [8.65, 8.45, 7.838], [5.913, 5.393, 8.945], [3.433, 0.846, 9.492], [8.297, 1.297, 11.666], [8.995, 2.742, 11.2], [5.211, 2.587, 11.567], [6.272, 5.197, 10.51], [0.996, 8.319, 13.424], [5.572, 1.486, 12.703], [7.038, 2.917, 6.198], [7.882, 9.743, 10.013], [1.665, 5.462, 7.303], [4.368, 3.709, 12.342], [1.193, 6.719, 24.354], [4.643, 1.943, 18.493], [8.965, 4.779, 20.101], [8.833, 8.46, 22.345], [6.112, 1.465, 22.54], [2.312, 6.659, 20.201], [8.877, 3.208, 24.3], [4.301, 10.266, 20.588], [1.187, 3.219, 24.359], [1.713, 2.68, 15.432], [3.391, 8.43, 20.122], [7.857, 9.292, 17.317], [6.009, 6.876, 18.909], [1.186, 10.222, 24.36], [7.585, 4.96, 23.927], [9.05, 8.524, 20.194], [10.111, 10.201, 20.747], [1.915, 3.869, 17.03], [6.868, 7.38, 17.093], [7.22, 8.011, 19.848], [8.833, 4.958, 22.342], [8.877, 10.205, 24.305], [6.112, 4.965, 22.537], [2.335, 8.47, 23.931], [0.862, 1.467, 22.543], [3.589, 1.628, 20.156], [3.583, 8.476, 22.344], [10.05, 3.117, 20.686], [5.187, 9.818, 14.512], [8.833, 1.457, 22.347], [6.112, 8.468, 22.539], [4.833, 3.336, 20.703], [0.997, 2.92, 18.591], [0.86, 8.47, 22.544], [4.997, 3.216, 22.826], [7.583, 8.46, 23.93], [2.838, 1.072, 14.324], [1.9, 1.144, 19.275], [2.333, 1.47, 23.934], [8.882, 6.704, 24.3], [10.248, 3.214, 22.828], [2.299, 3.574, 19.941], [6.436, 3.213, 24.354], [3.628, 10.221, 24.304], [1.985, 9.07, 18.848], [8.05, 10.274, 19.213], [5.914, 3.514, 18.746], [0.607, 10.241, 17.887], [8.879, 1.32, 20.162], [7.624, 2.723, 19.476], [6.59, 10.599, 16.825], [3.502, 5.112, 20.324], [3.584, 4.968, 22.341], [3.633, 6.72, 24.295], [3.631, 3.223, 24.303], [10.25, 6.714, 22.828], [9.403, 10.373, 16.639], [4.462, 8.121, 18.481], [9.801, 6.604, 20.564], [10.246, 10.217, 22.831], [7.582, 1.46, 23.931], [1.509, 1.217, 16.781], [6.44, 6.714, 24.351], [5.0, 6.717, 22.822], [8.074, 8.778, 15.0], [0.862, 4.965, 22.543], [4.853, 6.762, 20.725], [10.0, 1.519, 18.506], [2.338, 4.967, 23.929], [4.996, 10.217, 22.83], [6.435, 10.213, 24.358], [3.583, 1.474, 22.348], [2.772, 4.127, 14.364], [10.329, 10.576, 14.389], [7.77, 6.127, 13.496], [6.537, 8.236, 13.93], [4.059, 10.236, 16.956], [10.011, 4.51, 18.411], [4.581, 5.169, 18.59], [4.216, 8.222, 12.436], [6.41, 3.909, 16.88], [7.165, 5.224, 19.382], [4.286, 5.386, 16.013], [6.956, 9.539, 12.404], [8.624, 5.727, 16.015], [4.047, 10.546, 13.056], [10.383, 2.673, 14.96], [1.11, 6.658, 17.983], [8.18, 2.106, 16.549], [9.785, 8.462, 18.311]]}, "run_times": ["melt and quench of 2 cells with the learned potential PET-MAD, 64 runs (162 atoms): 1,970 to 12,846 s each on 4 vCPUs (AMD EPYC, Intel Xeon).", "r²SCAN relaxation, 128 runs (162 atoms): 371 to 2,532 s each on 16 vCPUs (AMD EPYC, Intel Xeon).", "HSE06 single point, 4 runs (162 atoms): 584 to 1,464 s each on 16 vCPUs (AMD EPYC, Intel Xeon)."]}